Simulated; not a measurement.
{"formula": "CuGa5", "space_group": "Cmmm", "property": "relaxed structure and formation energy", "method": {"name": "r²SCAN", "program": "dft", "known_error": "On alloys and other crystals with few anions or none in our tests, it missed measured formation enthalpies by 0.05 eV per atom and volumes by 1.5% on average. Its competing phases and elements may have used any of our builds. Put on one zero, their energies agreed within 0.13 meV per atom in nine of ten, but about one magnetic run in fifty ended in another state."}, "notes": ["The hull is built from a list of measured and predicted phases of these elements, in the same method. Most of those were relaxed by a learned potential and then loosely by DFT, which in a few left the potential's cell as it was.", "In our tests the cohesive energies of 22 transition metals missed by 0.4 eV per atom on average, and a compound carries its elements' errors in proportion.", "The states at the Fermi level are averaged over about 0.1 eV.", "A label such as Ga1 counts that element's sites, in the structure's order.", "The formation energy is relative to fcc Cu and α-Ga."], "caution": "Some of these results are doubtful; see the notes after them.", "values": {"formation_energy_eV_per_atom": 0.082, "energy_above_hull_meV_per_atom": 132, "cohesive_energy_eV_per_atom": 2.93, "band_gap_eV": 0.0, "states_at_fermi_level_per_eV_per_atom": 0.36, "unenhanced_sommerfeld_coefficient_mJ_per_K2_per_mol_of_atoms": 0.86, "density_g_per_cm3": 6.54, "volume_Å3_per_atom": 17.45, "magnetic_order": "none", "dimensions_of_bonding": 3, "is_polar": false, "nearest_neighbours_Å": {"Cu–Ga": 2.43, "Ga–Ga": 2.68}, "neighbours": {"Cu": "8 Ga (4 at 2.43 and 4 at 2.68 Å) and 2 Cu at 2.68 Å", "Ga1": "4 Cu at 2.43 Å and 6 Ga (2 at 2.68 and 4 at 3.08 Å)", "Ga2": "8 Ga (2 at 2.68, 2 at 2.83 and 4 at 2.86 Å)", "Ga3": "2 Cu at 2.68 Å and 8 Ga (2 at 2.68, 4 at 2.86 and 2 at 3.08 Å)"}, "lowest_mixture_of_other_formulas": [{"formula": "CuGa2", "space_group": "Fm-3m", "share_of_atoms": 0.5, "formation_energy_eV_per_atom": -0.099, "structure_is_by_analogy": true}, {"formula": "Ga", "share_of_atoms": 0.5}], "energy_above_that_mixture_meV_per_atom": 132}, "structure": {"cell": {"a": 4.051, "b": 19.271, "c": 2.682}, "sites": [["Cu", "2a", 0, 0, 0], ["Ga", "2c", 0.5, 0, 0.5], ["Ga", "4i", 0, 0.3014, 0], ["Ga", "4j", 0, 0.1202, 0.5]], "relaxed_in": "r²SCAN", "before_relaxation": {"source": "a calculated one from the Alexandria database", "space_group": "Cmmm", "cell": {"a": 4.736, "b": 15.966, "c": 2.802}, "sites": [["Cu", "2a", 0, 0, 0], ["Ga", "2c", 0.5, 0, 0.5], ["Ga", "4i", 0, 0.3053, 0], ["Ga", "4j", 0, 0.1365, 0.5]]}}, "notes_on_the_results": {"notes": ["DFT reaches this structure both by itself and after a learned potential has taken the relaxation's first steps. No distortion of lower symmetry was looked for, except any that an order of spins or orbitals brings, so the crystal may be unstable against one.", "The crystal's relaxation moved far from the starting structure.", "Another structure of this formula, one from Alexandria in space group I4/mcm, lies 58 meV per atom below the crystal. That structure has a formation energy of 0.024 eV per atom and 16.6 Å³ per atom, and is listed with 12 atoms in its primitive cell. On its own mesh of k-points, that structure's gap is zero in r²SCAN.", "The CuGa₂ in the mixture lies 21 meV per atom below a measured form, which is in space group P4/mmm (COD 1524302).", "No moments survive from a start with parallel spins."]}, "run_times": {"relaxation_and_ground_state": ["The learned potential PET-MAD, first guess at the structure, which DFT may not use (6 atoms): 14 s on 4 vCPUs (Intel Xeon).", "r²SCAN single point, 5 runs (6 atoms): from 9 s (351 k-points, light settings) to 18 s (351 k-points, spin-polarised, light settings) on 4 vCPUs (Intel Xeon), summing to 61 s.", "r²SCAN relaxation, 4 runs (6 atoms): from 13 s (378 k-points, 2 steps) to 36 s (378 k-points, 13 steps) on 4 vCPUs (Intel Xeon), summing to 93 s.", "r²SCAN relaxation (6 atoms, 880 k-points, 6 steps): 13 s on 16 vCPUs (Intel Xeon).", "r²SCAN single point with band energies (6 atoms, 480 k-points, bands at 345 k-points): 7 s on 16 vCPUs (Intel Xeon).", "Together these used 17 vCPU-minutes."]}}